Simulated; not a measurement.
{"formula": "HfPdIn", "space_group": "P-62c", "property": "electric field gradients and quadrupole couplings", "method": {"name": "r²SCAN", "program": "our DFT code", "known_error": "In our tests on 74 crystals, 83 quadrupole couplings of various elements lay typically 10% from the measured ones, and within 25% four times in five, though small ones can be far off."}, "notes": ["The gradients are for atoms at rest. Vzz is the tensor's principal value of largest size. A coupling is the size of eQVzz/h, for the isotope's tabulated quadrupole moment Q (Stone, IAEA, INDC(NDS)-0833, 2021). A site's number counts its element's sites in the structure's order.", "Spin–orbit coupling is left out, which can move the gradients at and beside Hf and In. In our tests it moved some heavy elements' by next to nothing, and Bi's in Bi₂Se₃ by over half."], "caution": "Some of these results are doubtful; see the notes after them.", "structure": {"cell": {"a": 7.467, "c": 7.095}, "sites": [["Hf", "6h", 0.0191, 0.4096, 0.25], ["Pd", "2b", 0, 0, 0.25], ["Pd", "4f", "1/3", "2/3", 0.5355], ["In", "6g", 0.73, 0, 0]], "relaxed_in": "r²SCAN", "starting_structure": "a guess, made by putting other elements into another crystal's structure, and relaxing or resizing it with learned potentials"}, "values": {"sites": {"Hf": {"Vzz_1e21_V_per_m2": 11.7, "asymmetry": 0.47, "isotope": "177Hf", "quadrupole_coupling_size_MHz": 957, "highest_NQR_line_MHz": 200}, "Pd1": {"Vzz_1e21_V_per_m2": 6.11, "asymmetry": 0.0, "isotope": "105Pd", "quadrupole_coupling_size_MHz": 97.5, "highest_NQR_line_MHz": 29.3}, "Pd2": {"Vzz_1e21_V_per_m2": 1.32, "asymmetry": 0.0, "isotope": "105Pd", "quadrupole_coupling_size_MHz": 21.1, "highest_NQR_line_MHz": 6.34}, "In": {"Vzz_1e21_V_per_m2": 6.56, "asymmetry": 0.68, "Vzz_axis": "at 50° to its shortest bond (to Pd)", "isotope": "115In", "quadrupole_coupling_size_MHz": 123, "highest_NQR_line_MHz": 19.6}}}, "ground_state": {"method": "r²SCAN", "program": "our DFT code", "energy_above_hull_meV_per_atom": 0, "magnetic_order": "none"}, "notes_on_the_results": {"notes": ["By Löwdin's projections, In's p orbital along the axis of Vzz holds 0.79 electrons, and the two across it 0.88 each on average. These counts move charge from anions to cations, so they compare only between sites with like neighbours, and to about 0.03 electron. In our tests an imbalance of under 0.2 electron followed the gradient poorly.", "The gradient at Pd1 and Pd2 is what is left of large parts that cancel. In our repeats of gradients over 0.3 × 10²¹ V/m² that passed our other checks, our DFT code's and VASP's sizes differed by over a quarter at 3 of 36 sites of Pd and 12 of 55 of Pt.", "At Hf, Pd1 and Pd2, a coarser mesh of k-points may change the gradient by up to a quarter, or by 0.04 × 10²¹ V/m² where it is small."]}, "run_times": {"this_property": ["Our DFT code, r²SCAN single point with electric field gradients, 2 runs (18 atoms): 50 s (7×7×7 k-mesh) and 80 s (9×9×9 k-mesh) on 16 vCPUs (Intel Xeon).", "Our DFT code, r²SCAN single point (18 atoms, 7×7×7 k-mesh): 54 s on 16 vCPUs (Intel Xeon).", "Together these used 49 vCPU-minutes."]}}